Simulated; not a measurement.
{"layers_of": "acac", "formula": "C5H7O2", "series": "Only the coverage changes.", "abbreviations": {"acac": "acetylacetonate, C5H7O2"}, "face": "Mo(321)", "about": "Part of a network of reactions for the thermal atomic layer deposition of Mo on itself. The slab was cut from the crystal at rev-vdW-DF2's lattice (a = 3.149 Å), and is 8.2 Å thick, with its lowest 45% of atoms held. It has narrow (110) terraces, between close-packed steps. In rev-vdW-DF2's tests of this slab with Cl, CO and an adatom, a finer k-mesh than the energies' moved an energy of adsorption by up to 0.02 eV (0.9%), a wider cell (where the site was the same) by 0.010 eV (0.5%), and more held layers by 0.007 eV (0.4%), where the percentages are of those energies' mean size.", "method": "Plane-wave PAW DFT in our DFT code. rev-vdW-DF2 made the structures and vibrations, from starts that learned potentials proposed, and r²SCAN+rVV10, optB88-vdW and RPBE are single points on those structures. optB88-vdW is close kin to rev-vdW-DF2, so their agreement shows little. RPBE has no dispersion, so it binds large fragments too weakly, to the slab and to each other. A star marks what is adsorbed. Energies are electronic, with no zero-point energy unless they say so. PET-MAD ran with D3 dispersion. The slab is Mo66, with its lowest 30 atoms held, in a cell of 1.11 nm² by 27.5 Å, with a dipole correction. Its k-mesh is 2×2 shifted for structures and 3×3 for energies, which are extrapolated from a Gaussian smearing of 0.2 eV. Each energy had a search for lower electronic states. rev-vdW-DF2's also tested for a magnet, and the other methods have spin only where it found one. Each layer is the lowest that was found with every copy whole and touching the slab, and with no atom of the slab over about 1.8 Å from its site. It has to repeat with the cell, so an order that doesn't fit is missed. Copies may not come within bonding distance, of about 1.25 single bonds, except by metal, Si or B atoms, or as bare P. Nothing here tests a layer against breaking up, or against a compound of the film. The cell holds only a few copies, and some counts can't pack evenly in it. So where the binding jumps, and by how much, depends on the cell as well as on the ligand. ", "known_errors": ["Against 9 binding energies of H, O and small molecules on Ru, Rh and Ir, derived from measurements, the mean absolute error was 0.33 eV (29% of the mean size) in rev-vdW-DF2, 0.49 (43%) in r²SCAN+rVV10, 0.33 (29%) in optB88-vdW and 0.29 (25%) in RPBE. In rev-vdW-DF2, all of them were too strong. RPBE's error is mostly that of NH₃ and two alkanes, which it binds too weakly or not at all. In rev-vdW-DF2, 7 differences between them of over 0.2 eV (0.61 on average) were 25% off, and 100% had the right sign. So rev-vdW-DF2 missed our pass mark (0.2 eV and 25%, with differences under 50% off and 85% right in sign). Trends between faces are barely tested. No measured case had a halogen, a precursor or a large ligand, or was on Mo or a compound.", "Against the 7 densest layers seen in vacuum on Ru and Rh, the mean absolute error was 0.10 of a layer (17% of the mean size) in rev-vdW-DF2, 0.14 (23%) in r²SCAN+rVV10, 0.10 (17%) in optB88-vdW and 0.08 (14%) in RPBE. Ours end where one more molecule binds by under 30 kT, partly at assumed temperatures, and Cl's and Br's were 56% and 31% too dense in rev-vdW-DF2, though slow sticking may limit the measured ones. Against 2 measured falls of binding with coverage on Ru, the mean absolute error was 0.18 eV (41% of the mean size) in rev-vdW-DF2, 0.15 (34%) in r²SCAN+rVV10, 0.18 (40%) in optB88-vdW and 0.07 (16%) in RPBE. So rev-vdW-DF2 met our pass mark (20% in the layers, and 0.2 eV and 50% in the falls). No measured case was of a large ligand, or on Mo or a compound.", "For 42 random fragments and faces, a search twice as long from another seed differed by 0.010 eV a copy on average over 216 counts (4% of their mean change with coverage), and 0.24 at worst, where no atom of the slab had moved by over 0.8 Å. Where one had, it was 0.037 eV a copy on average over 69 counts (11% of their mean change with coverage), and 0.23 at worst.", "In 54 random cases with no spin in the narrower cells, VASP's r²SCAN+rVV10 gave the changes in a copy's mean energy with coverage within 0.011 eV of this program's on average (2.4% of their mean size), and 0.05 eV at worst."], "search": "At each count the learned potential PET-MAD began 48 to 96 relaxations, of ordered and random arrangements and of changes to the lowest. Another learned potential also ranked the lowest, with short anneals. DFT relaxed up to 4 of each count, and a lower one may exist.", "reaction": "5 CH4(g) + 2 H2O(g) → acac* + 8.5 H2(g)", "how_to_read": "A further copy's energy is the mean for those added since the row before. Structures have z from the clean slab's highest atom, and leave out H. Distances between copies leave out H.", "clean_face_in_rev-vdW-DF2": {"sides_Å": [[9.96, 0.0], [-1.99, 11.18]], "repeats_of_its_smallest_cell": 6, "work_function_eV": 4.45, "highest_atoms_Å": "Mo 5.02 -0.02 -2.32; Mo 5.02 9.29 -2.31; Mo 3.02 1.84 -2.32; Mo 7.01 7.43 -2.32; Mo -0.96 5.56 -2.31; Mo 1.03 3.70 -2.32; Mo 6.00 2.38 -1.45; Mo 7.99 0.52 -1.45; Mo 4.01 4.24 -1.45; Mo 7.99 9.83 -1.45; Mo 0.03 7.97 -1.45; Mo 2.02 6.10 -1.45; Mo 0.97 10.40 -0.74; Mo 2.96 8.54 -0.74; Mo 0.97 1.08 -0.74; Mo 4.95 6.67 -0.74; Mo 6.94 4.81 -0.74; Mo 8.93 2.95 -0.74; Mo 3.97 10.88 0.00; Mo 5.96 9.02 0.00; Mo 3.96 1.57 0.00; Mo 7.95 7.16 0.00; Mo -0.02 5.30 0.00; Mo 1.97 3.43 0.00"}, "layers": [{"copies": 1, "per_nm²": 0.9, "each_further_copy_eV": {"rev-vdW-DF2": 1.9, "r²SCAN+rVV10": 2.22, "optB88-vdW": 1.83, "RPBE": 4.38, "range": "2.55 eV, 99% of their mean size (0.39 eV without RPBE)", "signs": "agree"}, "in_rev-vdW-DF2": {"copies_by_their_bonds": {"C to 1 Mo; C to 2 Mo (×2); O to 2 Mo (×2)": 1}, "bonds_to_the_slab_Å": {"C–Mo": "2.27 to 2.51", "O–Mo": "2.06 to 2.19"}, "mean_bader_charge_e": -1.7, "work_function_eV": 4.2, "largest_move_of_a_slab_atom_Å": 0.18, "structure_Å": "C 4.64 7.35 2.64; C 5.69 7.08 1.59; O 6.78 7.99 1.68; C 6.04 5.64 1.40; C 7.36 5.00 1.54; C 7.46 3.81 2.47; O 8.50 5.83 1.56"}}, {"copies": 2, "per_nm²": 1.8, "each_further_copy_eV": {"rev-vdW-DF2": 1.83, "r²SCAN+rVV10": 2.13, "optB88-vdW": 1.58, "RPBE": 3.78, "range": "2.20 eV, 94% of their mean size (0.55 eV without RPBE)", "signs": "agree"}, "mean_of_all_copies_eV": {"rev-vdW-DF2": 1.87, "r²SCAN+rVV10": 2.18, "optB88-vdW": 1.7, "RPBE": 4.08}, "in_rev-vdW-DF2": {"copies_by_their_bonds": {"C to 1 Mo (×2); C to 2 Mo; O to 1 Mo; O to 2 Mo": 2}, "bonds_to_the_slab_Å": {"C–Mo": "2.36 to 2.40", "O–Mo": "1.95 to 2.22"}, "to_the_nearest_other_copy_Å": "3.77", "mean_bader_charge_e": -1.31, "work_function_eV": 3.98, "largest_move_of_a_slab_atom_Å": 0.22, "structure_Å": "C 4.48 12.98 2.61; C 3.31 12.16 2.10; O 2.10 12.86 2.13; C 3.18 10.75 2.47; C 4.17 9.79 2.30; C 4.12 8.41 2.87; O 5.33 10.19 1.70; C 0.51 7.39 2.60; C -0.67 6.58 2.10; O -1.88 7.28 2.13; C -0.80 5.17 2.47; C 0.19 4.21 2.30; C 0.14 2.83 2.88; O 1.35 4.61 1.70"}}, {"copies": 3, "per_nm²": 2.7, "each_further_copy_eV": {"rev-vdW-DF2": 2.82, "r²SCAN+rVV10": 3.26, "optB88-vdW": 2.53, "RPBE": 5.67, "range": "3.14 eV, 88% of their mean size (0.73 eV without RPBE)", "signs": "agree"}, "mean_of_all_copies_eV": {"rev-vdW-DF2": 2.18, "r²SCAN+rVV10": 2.54, "optB88-vdW": 1.98, "RPBE": 4.61}, "in_rev-vdW-DF2": {"copies_by_their_bonds": {"C to 1 Mo (×2); C to 2 Mo; O to 2 Mo (×2)": 1, "O to 2 Mo (×2)": 1, "C to 1 Mo; O to 2 Mo (×2)": 1}, "bonds_to_the_slab_Å": {"C–Mo": "2.25 to 2.60", "O–Mo": "2.07 to 2.17"}, "to_the_nearest_other_copy_Å": "2.78 to 2.92", "mean_bader_charge_e": -1.31, "work_function_eV": 3.28, "largest_move_of_a_slab_atom_Å": 0.21, "structure_Å": "C -1.52 12.67 2.52; C -0.37 12.44 1.56; O 0.68 13.38 1.68; C 0.03 11.03 1.41; C 1.38 10.47 1.49; C 1.57 9.22 2.32; O 2.46 11.38 1.61; C 4.75 11.62 3.62; C 5.47 10.49 2.96; O 5.20 10.29 1.69; C 6.41 9.71 3.62; C 7.20 8.70 3.07; C 8.16 7.95 3.95; O 7.13 8.37 1.80; C 7.56 4.52 2.54; C 8.96 5.00 2.23; O 9.04 6.35 1.74; C 9.97 4.79 3.27; C 11.27 4.79 2.91; C 12.48 4.70 3.78; O 11.54 4.91 1.58"}}, {"copies": 4, "per_nm²": 3.6, "each_further_copy_eV": {"rev-vdW-DF2": 3.5, "r²SCAN+rVV10": 3.87, "optB88-vdW": 3.28, "RPBE": 7.16, "range": "3.88 eV, 87% of their mean size (0.59 eV without RPBE)", "signs": "agree"}, "mean_of_all_copies_eV": {"rev-vdW-DF2": 2.51, "r²SCAN+rVV10": 2.87, "optB88-vdW": 2.31, "RPBE": 5.25}, "in_rev-vdW-DF2": {"copies_by_their_bonds": {"C to 1 Mo (×2); C to 2 Mo; O to 2 Mo; O to 3 Mo": 2, "O to 2 Mo (×2)": 2}, "bonds_to_the_slab_Å": {"C–Mo": "2.15 to 2.51", "O–Mo": "2.09 to 2.49"}, "to_the_nearest_other_copy_Å": "2.87", "mean_bader_charge_e": -1.34, "work_function_eV": 2.79, "largest_move_of_a_slab_atom_Å": 0.21, "structure_Å": "C 3.51 8.18 2.61; C 2.72 8.15 1.34; O 2.91 6.96 0.59; C 1.46 8.89 1.17; C 1.30 10.30 1.52; C 0.16 10.67 2.44; O 2.45 11.10 1.71; C 9.48 2.59 2.61; C 8.69 2.56 1.34; O 8.88 1.37 0.59; C 7.44 3.30 1.17; C 7.27 4.71 1.52; C 6.14 5.08 2.44; O 8.42 5.51 1.71; C 8.27 7.86 3.87; C 7.30 8.62 3.04; O 7.20 8.28 1.77; C 6.59 9.69 3.58; C 5.68 10.51 2.93; C 4.92 11.57 3.64; O 5.39 10.35 1.65; C 4.29 2.27 3.87; C 3.32 3.04 3.04; O 3.22 2.69 1.77; C 2.61 4.10 3.58; C 1.70 4.92 2.93; C 0.94 5.98 3.64; O 1.40 4.76 1.65"}}, {"copies": 5, "per_nm²": 4.5, "each_further_copy_eV": {"rev-vdW-DF2": 6.94, "r²SCAN+rVV10": 7.56, "optB88-vdW": 6.53, "RPBE": 9.39, "range": "2.86 eV, 38% of their mean size (1.03 eV without RPBE)", "signs": "agree"}, "mean_of_all_copies_eV": {"rev-vdW-DF2": 3.4, "r²SCAN+rVV10": 3.81, "optB88-vdW": 3.15, "RPBE": 6.08}, "in_rev-vdW-DF2": {"copies_by_their_bonds": {"O to 2 Mo (×2)": 2, "C to 1 Mo; H to 1 Mo; O to 1 Mo (×2)": 1, "C to 1 Mo; C to 2 Mo (×2); O to 2 Mo; O to 3 Mo": 1, "O to 1 Mo": 1}, "bonds_to_the_slab_Å": {"C–Mo": "2.13 to 2.63", "H–Mo": "1.96", "O–Mo": "2.08 to 2.34"}, "to_the_nearest_other_copy_Å": "2.87 to 2.90", "mean_bader_charge_e": -1.04, "work_function_eV": 2.99, "largest_move_of_a_slab_atom_Å": 0.25, "structure_Å": "C 4.29 6.18 3.12; C 4.81 7.46 2.59; O 5.16 7.46 1.34; C 4.87 8.61 3.40; C 5.13 9.90 2.99; C 5.10 11.04 3.95; O 5.47 10.20 1.74; C 1.78 9.09 3.67; C 1.60 9.24 2.18; O 2.40 8.54 1.44; C 0.63 10.07 1.54; C -0.29 11.00 2.10; C -0.46 11.38 3.55; O -1.11 11.59 1.30; C 3.92 2.14 4.04; C 3.01 2.91 3.12; O 2.96 2.59 1.84; C 2.21 3.92 3.66; C 1.38 4.80 2.96; C 0.48 5.76 3.64; O 1.33 4.79 1.64; C 9.22 2.45 2.61; C 8.54 2.79 1.33; O 8.41 4.13 0.96; C 7.50 1.93 0.76; C 6.05 2.27 1.03; C 5.86 3.44 1.95; O 5.41 1.06 1.54; C -1.97 8.77 3.41; C -2.30 7.32 3.40; O -2.18 6.73 2.25; C -2.62 6.75 4.64; C -2.80 5.38 5.02; C -3.41 5.13 6.39; O -2.49 4.40 4.32"}}, {"copies": 6, "per_nm²": 5.4, "each_further_copy_eV": {"rev-vdW-DF2": 7.96, "r²SCAN+rVV10": 8.46, "optB88-vdW": 7.26, "RPBE": 10.33, "range": "3.07 eV, 36% of their mean size (1.20 eV without RPBE)", "signs": "agree"}, "mean_of_all_copies_eV": {"rev-vdW-DF2": 4.16, "r²SCAN+rVV10": 4.58, "optB88-vdW": 3.84, "RPBE": 6.79}, "in_rev-vdW-DF2": {"copies_by_their_bonds": {"O to 2 Mo": 2, "O to 2 Mo (×2)": 2, "O to 1 Mo; O to 2 Mo": 1, "O to 1 Mo": 1}, "bonds_to_the_slab_Å": {"O–Mo": "2.13 to 2.35"}, "to_the_nearest_other_copy_Å": "2.68 to 2.89", "mean_bader_charge_e": -0.78, "work_function_eV": 3.73, "largest_move_of_a_slab_atom_Å": 0.39, "structure_Å": "C 5.46 4.10 1.92; C 4.49 3.17 2.56; O 3.43 2.81 1.82; C 4.70 2.77 3.87; C 3.83 2.28 4.91; C 4.51 1.96 6.24; O 2.59 2.22 4.85; C 4.99 -0.68 3.94; C 4.12 -0.16 2.85; O 4.66 0.23 1.70; C 2.78 0.02 3.10; C 1.85 0.46 2.17; C 0.71 1.32 2.52; O 1.98 0.20 0.89; C 12.70 5.20 3.79; C 11.55 4.71 3.00; O 11.49 4.92 1.68; C 10.50 4.22 3.72; C 9.16 4.27 3.32; C 8.20 4.09 4.46; O 8.76 4.58 2.14; C 5.51 12.81 2.02; C 5.60 11.48 2.68; O 5.29 10.45 1.89; C 5.97 11.47 4.01; C 6.06 10.45 5.02; C 6.65 10.90 6.34; O 5.68 9.28 4.88; C 7.99 9.51 2.65; C 8.83 8.39 3.12; O 8.97 7.39 2.29; C 9.29 8.53 4.43; C 9.94 7.65 5.36; C 10.40 8.28 6.67; O 10.15 6.44 5.18; C 6.48 6.66 3.72; C 5.67 7.26 2.64; O 6.20 7.47 1.45; C 4.33 7.58 2.89; C 3.30 7.63 1.98; C 1.92 7.97 2.37; O 3.46 7.20 0.73"}}], "denser_layers": "The search stopped once further copies bound over 3.5 eV more weakly than a lone one on PET-MAD. Beyond 4 in the cell further copies bind over 3.5 eV more weakly than a lone one in rev-vdW-DF2, so those rows are forced packings. A real layer may saturate well before that.", "lower_structures": ["In rev-vdW-DF2, with 6 in the cell, a start in which a copy rose out of contact with the slab ended 1.84 eV a cell lower, so that layer is at best metastable."], "whether_the_methods_agree_on_further_copies": {"margin_eV": 0.05, "on_each_member's_sign": {"agree": 6, "disagree": 0}, "on_each_pair's_order": {"agree": 15, "disagree": 0}}, "run_times": ["a search for a fragment's layers with the learned potential PET-MAD (150 atoms): 3,825 s on 16 vCPUs (AMD EPYC).", "anneals by molecular dynamics, and relaxations with a learned potential, and not DFT, 6 runs (80 to 150 atoms): 83 to 148 s each on one shared H100.", "relaxations with a learned potential, and not DFT, 6 runs (80 to 150 atoms): 2 to 5 s each on one shared H100.", "rev-vdW-DF2 relaxation of a slab in our DFT code, 21 runs (66 to 150 atoms): 29 to 1,204 s each on 16 vCPUs (AMD EPYC).", "rev-vdW-DF2 single point on a slab in our DFT code, with a search for lower electronic states, 8 runs (66 to 150 atoms): 27 to 642 s each on 16 vCPUs (AMD EPYC).", "r²SCAN+rVV10 single point on a slab in our DFT code, with a search for lower electronic states, 7 runs (66 to 150 atoms): 185 to 358 s each on 16 vCPUs (AMD EPYC).", "optB88-vdW single point on a slab in our DFT code, with a search for lower electronic states, 7 runs (66 to 150 atoms): 40 to 120 s each on 16 vCPUs (AMD EPYC).", "RPBE single point on a slab in our DFT code, with a search for lower electronic states, 7 runs (66 to 150 atoms): 35 to 91 s each on 16 vCPUs (AMD EPYC)."]}